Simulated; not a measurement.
{"formula": "CaZn4Sn3", "space_group": "P4/mmm", "property": "electric field gradients and quadrupole couplings", "method": {"name": "r²SCAN", "program": "dft", "known_error": "In our tests on 74 crystals, 83 quadrupole couplings of various elements lay typically 10% from the measured ones, and within 25% four times in five, though small ones can be far off."}, "notes": ["The gradients are for atoms at rest. Vzz is the tensor's principal value of largest size. A coupling is the size of eQVzz/h, for the isotope's tabulated quadrupole moment Q (Stone, IAEA, INDC(NDS)-0833, 2021). A site's number counts its element's sites in the structure's order.", "Spin–orbit coupling is left out, which can move the gradients at and beside Sn. In our tests it moved some heavy elements' by next to nothing, and Bi's in Bi₂Se₃ by over half.", "The remaining notes are on the crystal's structure and ground state.", "r²SCAN puts grey tin, the reference for Sn, about 0.1 eV per atom too far below white tin, the metal (against the real difference in Mehl et al., arXiv:2010.07168). So a metal's formation energy can be about 0.1 eV too high for each Sn atom, as our fit to measured intermetallics also finds, with a wide scatter. That changes its energy above the hull only where elemental Sn is a competing phase."], "caution": "Some of these results are doubtful; see the notes after them.", "structure": {"cell": {"a": 4.758, "c": 8.101}, "sites": [["Ca", "1a", 0, 0, 0], ["Zn", "4i", 0, 0.5, 0.3291], ["Sn", "1b", 0, 0, 0.5], ["Sn", "2h", 0.5, 0.5, 0.172]], "relaxed_in": "r²SCAN", "starting_structure": "a guess, made by putting other elements into a known structure and scaling its cell"}, "values": {"sites": {"Ca": {"Vzz_1e21_V_per_m2": 0.19, "asymmetry": 0.0, "isotope": "43Ca", "quadrupole_coupling_size_MHz": 0.186, "highest_NQR_line_MHz": 0.04}, "Zn": {"Vzz_1e21_V_per_m2": -1.82, "asymmetry": 0.48, "Vzz_axis": "along c (towards a neighbouring Zn)", "isotope": "67Zn", "quadrupole_coupling_size_MHz": 5.36, "highest_NQR_line_MHz": 1.54}, "Sn1": {"Vzz_1e21_V_per_m2": -3.86, "asymmetry": 0.0}, "Sn2": {"Vzz_1e21_V_per_m2": 5.68, "asymmetry": 0.0}}}, "ground_state": {"method": "r²SCAN", "program": "dft", "energy_above_hull_meV_per_atom": 138, "magnetic_order": "none"}, "notes_on_the_results": {"notes": ["At Ca, Sn1 and Sn2, a coarser mesh of k-points may change the gradient by up to a quarter, or by 0.04 × 10²¹ V/m² where it is small."]}, "run_times": {"this_property": ["r²SCAN single point with electric field gradients (8 atoms, 2,016 k-points): 10 s on 16 vCPUs (AMD EPYC).", "r²SCAN single point with electric field gradients (8 atoms, 980 k-points): 18 s on 4 vCPUs (AMD EPYC).", "Together these used 3.9 vCPU-minutes."]}}